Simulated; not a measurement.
{"formula": "Cs2O2", "space_group": "Immm", "property": "point defect", "of": {"defect": "Cs vacancy"}, "method": {"name": "HSE06 supercell at one k-point, with the atoms held where r²SCAN+rVV10 left them after a search in PBEsol, and corrected for its size", "program": "VASP 6.6.1, with our DFT code for the band gap and the permittivities, and pydefect 0.10.1 for the correction", "known_error": "This sort of defect wasn't checked systematically, but donors' levels deeper than 0.1 eV were 0.3 eV from measured ones on average, and anion vacancies' 0.5 eV; it binds localised holes less deeply than our study in r²SCAN, by up to 2 eV in the widest gaps."}, "notes": ["Charges from +3 to −1 were calculated, in a supercell of 48 atoms whose images lie 9.8 Å apart. There, at one mean-value k-point, away from Γ, VASP relaxed nine defect structures with PBEsol, and then, with r²SCAN+rVV10, the best at each charge that the defect held. A relaxation stops, often at its first step in the second functional, once it is predicted to gain under 4 meV more in the first or 8 meV in the second, and that gain is counted. One that runs out of steps may have up to 50 meV left. The size correction (after Kumagai and Oba) uses a static permittivity of 6.7 to 7.4 by axis.", "The remaining notes are on the crystal's structure and ground state.", "The gap in r²SCAN+rVV10 is typically 20 to 30% too narrow, by our tests."], "caution": "Some of these results are doubtful; see the notes after them.", "values": {"host_band_gap_eV": 3.22, "stable_charges": [0, -1], "further_charges_may_be_stable": true, "transition_levels": [{"charges": "0/-1", "above_valence_band_eV": 0.66, "below_conduction_band_eV": 2.56}]}, "structure": {"cell": {"a": 4.258, "b": 6.384, "c": 7.483}, "sites": [["Cs", "4i", 0, 0, 0.2517], ["O", "4g", 0, 0.383, 0]], "relaxed_in": "r²SCAN+rVV10", "starting_structure": "a measured one from the Crystallography Open Database"}, "ground_state": {"method": "r²SCAN+rVV10", "program": "our DFT code", "energy_above_hull_meV_per_atom": 0, "magnetic_order": "none"}, "notes_on_the_results": {"notes": ["VASP then ran HSE06 on two of the defect's structures and on the perfect cell, with the atoms held. Those are the states that were stable in r²SCAN or might become so, and the hybrid hasn't tested any other charge. The valence-band top is the perfect cell's highest level, moved by r²SCAN's step from its k-point to the true top, and the gap of 3.2 eV is HSE06's by our DFT code.", "As the Fermi level rises through the gap, the defect's charge goes from 0 to −1. (0/−1) lies 0.66 eV above the valence-band top and 2.56 eV below the conduction-band bottom. No positive state was found to be stable in the gap (but no starting structure put a second hole into the first one's distortion).", "Counting from the valence-band top, the study from r²SCAN+rVV10's energies, in the same gap, has (0/−1) at 1.28 eV. That study's energy at a charge of 0 isn't plain r²SCAN's, whose self-interaction tends to spread a carrier. The trapped hole's energy is taken from its orbital, as calculated in the same structure without that carrier.", "At a charge of 0, with one unpaired electron and 93% of the atoms' spin on two O, its 6 nearest O (at first 2.92 to 3.09 Å away) move by up to 0.3 Å outwards. At a charge of −1, its 6 nearest O (at first 2.92 to 3.09 Å away) move about 0.15 Å outwards.", "At a charge of 0, HSE06 leaves a force of 1.2 eV/Å, net of any in the perfect cell, on an atom, so that state might gain up to some tenths of an eV by relaxing. With self-interaction taken out, the study in r²SCAN traps a hole 1.28 eV from the valence-band top, at a charge of 0. Methods can differ by half an eV or more on such a carrier, even on one structure.", "HSE06 often makes so wide a gap too narrow, by a few tenths of an eV or, in the widest, by over 2 eV, so levels may lie further from one edge or both than is given, and one just inside the true gap may be missed."]}, "run_times": {"this_property": ["Our DFT code, r²SCAN single point, 2 runs (4 atoms): 4 s (96 k-points) and 6 s (360 k-points) on 4 vCPUs (AMD EPYC).", "Our DFT code, r²SCAN single point with band energies, 3 runs (4 atoms, 96 k-points): from 4 s (bands at 15 k-points) to 7 s (bands at 126 k-points) on 4 vCPUs (AMD EPYC), summing to 15 s.", "Our DFT code, HSE06 single point with band energies (4 atoms, 108 k-points, bands at 2 k-points): 27 s on 16 vCPUs (Intel Xeon).", "Our DFT code, r²SCAN single point with band energies (4 atoms, 192 k-points, bands at 4 k-points): 3 s on 4 vCPUs (AMD EPYC 9R45).", "Our DFT code, r²SCAN DFPT Γ-point phonons, permittivity and Born charges with their ground state (4 atoms, 160 k-points, further k-points of its own for the field's response): 28 s on 4 vCPUs (Intel Xeon 6975P-C).", "pydefect, finite-size charge corrections, 20 runs: 1 to 3 s each on 4 vCPUs (AMD EPYC), summing to 51 s.", "Its runs, timed or not, include those on the perfect crystal, and the semilocal search for the defect's structures."]}}